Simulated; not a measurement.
{"formula": "As2Se2S", "space_group": "P-1", "property": "band gap under pressure", "method": {"name": "r²SCAN+rVV10, from cells of slightly less and more volume with the shape and atoms relaxed, at 0 K", "program": "dft", "known_error": "In our tests of r²SCAN on nine mostly stiff crystals without moments, the gap's dE/d ln V was on average 1.0 eV from the measured one and its dE/dP 7 meV per GPa, though a soft crystal's error per GPa can be many times that."}, "notes": ["Its molecules, chains or layers are only weakly bound to one another, so the modulus, and any slope per GPa, is rough."], "caution": "Some of these results are doubtful; see the notes after them.", "structure": {"cell": {"a": 3.452, "b": 9.331, "c": 9.917, "alpha": 58, "beta": 80.83, "gamma": 79.01}, "sites": [["As", "2i", -0.2167, 0.1758, 0.3091], ["As", "2i", -0.0229, 0.7608, 0.3604], ["Se", "2i", 0.01, 1.0506, 0.1486], ["Se", "2i", 0.2318, 0.3859, 0.1756], ["S", "2i", 0.4417, 0.3398, 0.7259]], "relaxed_in": "r²SCAN+rVV10", "starting_structure": "a calculated one from the Alexandria database"}, "values": {"gap_slope_with_pressure_meV_per_GPa": null, "gap_slope_with_log_volume_eV": null, "least_direct_gap_slope_with_log_volume_eV": 0.61, "hydrostatic_bulk_modulus_GPa": 14.1}, "ground_state": {"method": "r²SCAN+rVV10", "program": "dft", "energy_above_hull_meV_per_atom": 97, "band_gap_eV": 0.71, "magnetic_order": "none"}, "notes_on_the_results": {"notes": ["With 2% less and more volume (steps of 0.02 in ln V), and the shape and atoms relaxed, the pressure changes by +0.31 and −0.26 GPa, which is a bulk modulus of 14.1 GPa. Each 1% of volume changes a by 0.03%, b by 0.29% and c by 0.59%, and the angles too.", "The r²SCAN+rVV10 gap changes by −44 meV when squeezed and by +29 meV when stretched. Those make no single slope, as the top of the valence bands moves to another k-point when stretched. The squeezed side alone gives a dE/d ln V of 2.18 eV and the stretched side 1.44, and neither counts as a result.", "The least direct gap changes by −13 meV when squeezed and by +12 meV when stretched, so its dE/d ln V is 0.61 eV and its dE/dP is −43.6 meV per GPa.", "A slope of under 1 eV in the volume is within the method's error, so even its sign is unsure.", "The remaining notes are on the crystal's structure and ground state.", "The crystal's relaxation moved far from the starting structure.", "Another structure of this formula, one from our own calculations in space group P1, whose strongest bonds, judged by their lengths, form layers, lies 96 meV per atom below the crystal.", "At its size, the gap in r²SCAN+rVV10 is typically 20 to 40% too narrow, by our tests, and can be under half the real one."]}, "run_times": {"this_property": ["r²SCAN+rVV10 relaxation in a fixed cell, 11 runs (10 atoms, 168 k-points): from 11 s (1 step) to 99 s (8 steps) on 16 vCPUs, summing to 8.1 min.", "r²SCAN+rVV10 single point with band energies, 3 runs (10 atoms): from 8 s (84 k-points, bands at 98 k-points) to 19 s (112 k-points, bands at 86 k-points) on 16 vCPUs, summing to 43 s.", "Together these used 2.4 vCPU-hours."]}}